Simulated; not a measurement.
{"formula": "Fr2Fe3S4", "space_group": "Ibam", "property": "orbital make-up of the electronic states", "method": {"name": "r²SCAN+rVV10, with Löwdin's projections of the states", "program": "our DFT code", "known_error": "In our tests on 61 crystals, our DFT code and VASP agreed within 0.05 eV on a centre and 1 point on a share nine times in ten, but another choice of orbitals often changes a share by 10 to 60% of itself, and typically moves a centre by 0.1 eV, or by 0.3 for an early metal's d and 0.7 for a metal's p."}, "notes": ["Our DFT code projects the states on free atoms' orbitals, made orthogonal by Löwdin's method, and our own script averages over energy, so counts and shares are approximate.", "A shell's centre is the mean energy of the middle 80% of its filled states, over all its element's atoms, and its marks are the means around their 10% and 90% points. Its count includes its share of the bonds, so a formally empty shell has one too.", "Energies are from the valence-band top, and states are counted down to −12 eV, or −17 for S 3p. A shell may have gaps between its marks, so its centre is a mean and needn't be a level. Weight in a distant band can pull a mark far out, and the centre too.", "The shares of the highest filled and the lowest empty state are means over any states that are degenerate with them. Those within 0.3 eV can differ, since a flatter band nearby can outweigh that state.", "The rest of the states lies in shells that aren't named, such as most elements' outer s, or in no orbital, as between the atoms. Most metals' empty p shells aren't projected on, so their neighbours' counts and shares take in part of that weight.", "The values leave out spin–orbit coupling.", "The remaining notes are on the crystal's structure and ground state.", "Nearly all the compounds of Fr from which the hull is built are copies of like elements' compounds, so a missing competing phase is likelier than usual.", "r²SCAN's large moments can open a gap in a chalcogenide or pnictide of Fe, Co or Ni that is really a metal, as FeSe is, though a real gap may also be over twice as wide.", "r²SCAN+rVV10 can choose the wrong magnetic order, or give one to a crystal that really has none.", "r²SCAN puts the magnetic metals Cr, Fe and Co too low in energy beside many of their compounds, so this crystal's energy above the hull may be too high."], "caution": "The crystal's structure or ground state is in some doubt; see the notes after the results.", "structure": {"cell": {"a": 5.601, "b": 11.302, "c": 14.124}, "sites": [["Fr", "8j", 0.2403, 0.378, 0], ["Fe", "4a", 0, 0, 0.25], ["Fe", "8g", 0, 0.2578, 0.25], ["S", "16k", 0.2336, 0.1297, 0.1617]], "relaxed_in": "r²SCAN+rVV10", "starting_structure": "a guess, made by putting other elements into another crystal's structure, with its cell estimated from like compounds, by learned potentials and a fit to DFT's volumes"}, "values": {"filled_shells": {"Fe 3d": {"electrons_per_atom": 6.5, "centre_eV": -3.39, "lower_mark_eV": -5.3, "upper_mark_eV": -0.8}, "S 3p": {"electrons_per_atom": 5.0, "centre_eV": -3.98, "lower_mark_eV": -5.8, "upper_mark_eV": -1.8}}, "shares_within_0.3_eV_of_the_valence_band_top_percent": {"Fe 3d": 79, "S 3p": 16, "the rest": 5}, "shares_within_0.3_eV_of_the_conduction_band_bottom_percent": {"Fe 3d": 80, "S 3p": 10, "the rest": 10}, "shares_of_the_highest_filled_state_percent": {"Fe 3d": 75, "S 3p": 21, "the rest": 4}, "shares_of_the_lowest_empty_state_percent": {"Fe 3d": 53, "S 3p": 9, "the rest": 38}}, "ground_state": {"method": "r²SCAN+rVV10", "program": "our DFT code", "energy_above_hull_meV_per_atom": 18, "magnetic_order": "antiferromagnetic", "kind_of_order_is_decided_in_this_method": false}, "notes_on_the_results": {"notes": ["The remaining notes are on the crystal's structure and ground state.", "The magnetic order is undecided, since the lowest states are too close to rank with confidence."]}, "run_times": {"this_property": ["Our DFT code, r²SCAN+rVV10 single point with density of states (36 atoms, 45 k-points, 200-point k-mesh for the density of states, spin-polarised): 5.6 min on 16 vCPUs (Intel Xeon)."]}}